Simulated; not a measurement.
{"formula": "K2UO2S2", "space_group": "C2/m", "property": "refractive index and optical absorption", "method": {"name": "r²SCAN with spin–orbit coupling, by independent particles, with the shift that would give HSE06's gap without the coupling, and without excitons, local fields or phonons", "program": "dft", "known_error": "In our tests it missed 15 measured gaps of compounds of Tl, Pb or Bi by 0.4 eV on average, mostly too low, and eight refractive indices were 4% too high."}, "notes": ["Each transition is smeared by 0.1 eV, which limits how well an onset is placed.", "The remaining notes are on the crystal's structure and ground state.", "The gap in r²SCAN is typically 20 to 30% too narrow, by our tests.", "With spin–orbit coupling a gap in r²SCAN is usually too narrow, so it needn't be nearer the real one than the gap without."], "caution": "Some of these results are doubtful; see the notes after them.", "structure": {"cell": {"a": 12.578, "b": 4.069, "c": 7.336, "beta": 120.65}, "sites": [["K", "4i", 0.1798, 0, 0.7006], ["U", "2a", 0, 0, 0], ["O", "4i", 0.1618, 0, 0.0686], ["S", "4i", 0.4525, 0, 0.7225]], "relaxed_in": "r²SCAN", "starting_structure": "a guess, made by putting other elements into another crystal's structure, and relaxing or resizing it with learned potentials"}, "values": {"refractive_index_at_long_wavelengths": 2.06, "electronic_permittivity": 4.26, "refractive_index_at_589_nm": 2.26, "refractive_index_at_589_nm_by_polarisation": {"at 19° from a": 1.94, "at 12° from c": 2.22, "along b": 2.57}, "birefringence_at_long_wavelengths": 0.356, "birefringence_at_589_nm": 0.627, "abbe_number": null, "onset_of_direct_absorption_at_1_per_μm_eV": 2.39, "onset_above_band_gap_eV": 0.09, "onset_of_direct_absorption_at_10_per_μm_eV": 2.71, "direct_absorption_at_589_nm_per_μm": 0, "efficiency_of_an_ideal_solar_cell_0.5_μm_thick_by_direct_absorption_percent": 13.5}, "ground_state": {"method": "r²SCAN", "program": "dft", "energy_above_hull_meV_per_atom": 0, "magnetic_order": "none"}, "notes_on_the_results": {"notes": ["Every transition is moved up by 1.04 eV, which without the coupling would make the least direct gap 2.71 eV, as in HSE06. The coupling narrows r²SCAN's least direct gap by 0.32 eV, to 1.35 eV, which the shift makes 2.39 eV. It narrows r²SCAN's band gap by 0.34 eV, and the same change turns the 2.65 eV in HSE06 into 2.31 eV.", "Some polarisation reaches 1 per μm at 2.39 eV, and at 2.74 eV all of them do, a spread of 0.35 eV. The first polarisation lies along b and the last at 18° from a, 90° apart.", "Up to 9 eV, the mean ε₂, smoothed by 0.1 eV, has 5 peaks, of which the lowest in energy and the most prominent are 3.0 at 2.9 eV, 2.8 at 3.7 eV, 2.4 at 4.6 eV and 6.3 at 8.7 eV.", "The mean index rises by 0.3468 from 656 to 486 nm, for an Abbe number of 3.6, which doesn't count, since the crystal absorbs at or near those wavelengths.", "Sunlight (AM1.5G) offers 8.8 mA/cm² above the band gap of 2.31 eV, of which a film 500 nm thick on a mirror, with no reflection at its front, absorbs 7.3 by direct transitions. With only the radiative loss of a perfect absorber with that gap, a film's efficiency would be 13.5%.", "Without the coupling, by the same functional and shift, absorption would reach 1 per μm at 2.71 eV, which is 0.06 eV above its band gap of 2.65 eV; the index at 589 nm would be 2.24; a film's efficiency would be 8.3%.", "With an empty 5f shell, the real absorption can begin far under HSE06's gap. UO₃'s begins about 1 eV under it (Wei et al., Chem. Sci. 16, 6744, 2025), and uranyl salts absorb from 2.5 eV (Skrodzki et al., Sci. Rep. 8, 11629, 2018), though our HSE06 gives UO₂F₂ a gap of 5.0 eV. r²SCAN misplaces the f levels of uranium, so the transitions from or to them are unreliable."]}, "run_times": {"this_property": ["r²SCAN single point (7 atoms, 60 k-points): 9 s on 4 vCPUs (Intel Xeon).", "HSE06 single point with band energies (7 atoms, 72 k-points, bands at 6 k-points): 56 s on 16 vCPUs (AMD EPYC).", "r²SCAN+SOC single point with band energies (7 atoms, 60 k-points, with a search for the band edges over many further k-points): 9 s on 16 vCPUs (AMD EPYC).", "r²SCAN+SOC single point with independent-particle optics (7 atoms, 135 k-points, 3,645-point k-mesh for the optics, 86 empty bands): 20 min on 16 vCPUs (AMD EPYC).", "r²SCAN single point with independent-particle optics (7 atoms, 135 k-points, 3,645-point k-mesh for the optics, 71 bands): 45 s on 16 vCPUs (AMD EPYC).", "r²SCAN single point with independent-particle optics (7 atoms, 108 k-points, 71 bands, k·p interpolation between the k-points): 46 s on 4 vCPUs (Intel Xeon).", "Together these used 5.9 vCPU-hours."]}}